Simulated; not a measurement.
{"formula": "Sc6Ge2SbSe3", "space_group": "C2/m", "property": "Mössbauer parameters", "of": {"nucleus": "121Sb"}, "method": {"name": "r²SCAN", "program": "dft", "known_error": "In our tests its isomer shifts missed 16 measured ones by 0.5 mm/s on average, and its quadrupole couplings missed 83 measured ones of various elements, three of them Sb's, by 10% in the median."}, "notes": ["The parameters are for atoms at rest. Velocities are for the γ ray of 37.13 keV. The coupling is eQVzz, for the ground level's tabulated quadrupole moment Q of −543 mb (Stone, IAEA, INDC(NDS)-0833, 2021).", "The isomer shift is against InSb, from the density at the nucleus by a straight line that is fitted to the measured shifts of 16 sites. In our tests that line put InSb itself at +0.47 mm/s, and not at zero. How well it ranks similar crystals hasn't been tested.", "Spin–orbit coupling is left out, which can move the gradients at and beside Sb. In our tests it moved some heavy elements' by next to nothing, and Bi's in Bi₂Se₃ by over half."], "caution": "Some of these results are doubtful; see the notes after them.", "values": {"sites": {"Sb": {"isomer_shift_mm_per_s": 1.41, "quadrupole_coupling_mm_per_s": -0.35, "Vzz_1e21_V_per_m2": 0.8, "asymmetry": 0.41, "Vzz_axis": "along b"}}}, "structure": {"cell": {"a": 17.185, "b": 3.926, "c": 7.911, "beta": 103.54}, "sites": [["Sc", "4i", 0.1711, 0, 0.5761], ["Sc", "4i", 0.1712, 0, 0.1008], ["Sc", "4i", 0.4938, 0, 0.7381], ["Ge", "4i", 0.3328, 0, 0.6649], ["Sb", "2a", 0, 0, 0], ["Se", "2c", 0, 0, 0.5], ["Se", "4i", 0.3352, 0, 0.1664]], "relaxed_in": "r²SCAN", "starting_structure": "a calculated one from the Alexandria database"}, "ground_state": {"method": "r²SCAN", "program": "dft", "energy_above_hull_meV_per_atom": 18, "magnetic_order": "none"}, "notes_on_the_results": {"notes": ["At Sb, a coarser mesh of k-points changes the quadrupole coupling by 0.04 mm/s.", "By Löwdin's projections, Sb's valence shell holds 1.57 s and 4.07 p electrons, of which the p orbital along the axis of Vzz holds 1.34 electrons, and the two across it 1.36 each on average. These counts move charge from anions to cations, so they compare only between sites with like neighbours, and to about 0.03 electron. In our tests an imbalance of under 0.2 electron followed the gradient poorly. In a few test crystals an s electron was worth about −19 mm/s of shift, and a p electron +1."]}, "run_times": {"this_property": ["r²SCAN single point with electric field gradients, 2 runs (12 atoms): 18 s (405 k-points) and 27 s (756 k-points) on 16 vCPUs (AMD EPYC).", "r²SCAN single point (12 atoms, 405 k-points): 30 s on 16 vCPUs (AMD EPYC).", "Together these used 20 vCPU-minutes."]}}